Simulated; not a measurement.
{"formula": "Ti2IrPd5", "space_group": "Pbam", "property": "Mössbauer parameters", "of": {"nucleus": "193Ir"}, "method": {"name": "r²SCAN", "program": "dft", "known_error": "These runs use's own PAW data, which differ from the ground state's."}, "notes": ["Spin–orbit coupling is left out, which can move the gradients at and beside Ir. In our tests it moved some heavy elements' by next to nothing, and Bi's in Bi₂Se₃ by over half."], "structure": {"cell": {"a": 5.523, "b": 11.042, "c": 3.853}, "sites": [["Ti", "4g", 0.2331, 0.119, 0], ["Ir", "2b", 0, 0, 0.5], ["Pd", "2d", 0, 0.5, 0.5], ["Pd", "4g", 0.2461, 0.3743, 0], ["Pd", "4h", 0.0085, 0.7496, 0.5]], "relaxed_in": "r²SCAN", "starting_structure": "a calculated one from the Alexandria database"}, "values": {"sites": {"Ir": {"isomer_shift_mm_per_s": 0.64, "quadrupole_splitting_mm_per_s": -1.78, "Vzz_1e21_V_per_m2": -11.4, "asymmetry": 0.24, "Vzz_axis": "at 89° to its shortest bond (to Ti)"}}}, "ground_state": {"method": "r²SCAN", "program": "dft", "energy_above_hull_meV_per_atom": 32, "magnetic_order": "none"}, "notes_on_the_results": {"notes": ["The parameters are for atoms at rest. Velocities are for the γ ray of 73 keV. The splitting has the sign of eQVzz, for the ground level's tabulated quadrupole moment Q of +751 mb (Stone, IAEA, INDC(NDS)-0833, 2021).", "By Löwdin's projections in the DFT code, Ir's d orbitals hold 8.06 electrons, and dxy + dx²−y² − (dxz + dyz)/2 − dz² is +0.01, with z along the axis of Vzz. These counts move charge from anions to cations, so they compare only between sites with like neighbours, and to about 0.03 electron. A positive imbalance makes Vzz more positive, but uneven p orbitals, which aren't counted, often outweigh it.", "The isomer shift is against Ir metal, from the density at the nucleus by a straight line that is fitted to the measured shifts of 7 sites. So few sites make the known error itself unsure, and five of them are complex ions, which we calculated in salts of our own choice."]}, "run_times": {"this_property": ["r²SCAN single point with electric field gradients (16 atoms, 768 k-points): 2.2 min on 4 vCPUs (Intel Xeon).", "r²SCAN single point with electric field gradients on a coarser k-mesh as a check (16 atoms, 420 k-points): 55 s on 4 vCPUs (Intel Xeon).", "r²SCAN single point (16 atoms, 420 k-points): 32 s on 16 vCPUs (Intel Xeon).", "Together these used 21 vCPU-minutes."]}}